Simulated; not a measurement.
{"formula": "SrPb2NpO8", "space_group": "Cmmm", "property": "band gap", "method": {"name": "HSE06, without phonons or spin–orbit coupling", "program": "dft", "known_error": "We have no test on such magnets, and in our tests on four magnetic dioxides of actinides HSE06 missed the measured gap by 0.3 eV on average."}, "notes": ["Whether the gap is direct is judged in the zone of the magnetic cell, which is twice as large as the crystal's primitive cell and folds its bands.", "Spin–orbit coupling, which is left out, splits a partly filled f shell, and may change this gap markedly.", "The remaining notes are on the crystal's structure and ground state.", "A partly filled 5f shell has several states in r²SCAN, and a calculation can end in one that is up to 0.1 eV per atom above the lowest, with another gap and another ranking of the magnetic orders.", "The ground state's moments on neptunium are the spins alone, without the orbital moments that spin–orbit coupling brings. The real moments on neptunium, and their order, may be quite different, or they may vanish.", "r²SCAN puts the filled 5f levels of neptunium too high and the empty ones too low, so the real gap may be much wider than r²SCAN's, as it was by 1.5 to 2 eV in our tests of three dioxides.", "r²SCAN can choose the wrong magnetic order, or give one to a crystal that really has none."], "caution": "The crystal's structure or ground state is in some doubt; see the notes after the results.", "values": {"band_gap_eV": 2.14, "gap_type": "direct", "least_direct_gap_eV": 2.14, "band_gap_with_spin_orbit_eV": null}, "structure": {"cell": {"a": 7.233, "b": 7.429, "c": 6.831}, "sites": [["Sr", "2a", 0, 0, 0], ["Pb", "4l", 0, 0.5, 0.2517], ["Np", "2d", 0, 0, 0.5], ["O", "4i", 0, 0.3222, 0], ["O", "4j", 0, 0.3081, 0.5], ["O", "8o", 0.1911, 0, 0.2926]], "relaxed_in": "r²SCAN", "starting_structure": "a calculated one from the Alexandria database"}, "ground_state": {"method": "r²SCAN", "program": "dft", "energy_above_hull_meV_per_atom": 110, "band_gap_eV": 0.91, "band_gap_with_spin_orbit_eV": 0.84, "magnetic_order": "antiferromagnetic", "kind_of_order_is_decided_in_this_method": false}, "notes_on_the_results": {"notes": ["HSE06 with spin–orbit coupling isn't set up here for magnets. The change that the coupling makes in r²SCAN would leave a gap of 2.07 eV, but what it does to this partly filled shell there needn't hold in HSE06.", "The remaining notes are on the crystal's structure and ground state.", "The magnetic order is undecided, since the lowest states are too close to rank with confidence.", "The gap depends on the order: in r²SCAN and on the same k-points, another state, with a net moment of 1.0 μB per formula unit, has a gap that is 0.07 eV narrower."]}, "run_times": {"this_property": ["HSE06 single point with band energies, 2 runs (24 atoms, 24 k-points, bands at 5 k-points, spin-polarised): 7.6 to 19 min each on 16 vCPUs (Intel Xeon).", "PBEsol+U single point, 2 runs (24 atoms, 8 k-points, spin-polarised): 7 s each on 4 vCPUs (AMD EPYC).", "PBEsol+U search for the lowest filling of the orbitals (24 atoms, 8 k-points, spin-polarised, light settings): 6 s on 4 vCPUs (AMD EPYC).", "Together these used 7.2 vCPU-hours."]}}